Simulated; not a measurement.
{"material": "GaN with Er on 16.7% of the cation sites, stress-free", "series": ["GaN with 8 X on cation sites, in a cell of 48 formula units, stress-free: the element X changes", "GaN with n Er on cation sites, in a cell of 48 formula units, stress-free: the number n changes"], "method": "Plane-wave PAW DFT in our DFT code, with static nuclei, in a neutral periodic cell of 48 formula units, Ga40Er8N48. Structures were searched with the learned potential PET-MAD, which also proposed the steps, and relaxed on r²SCAN+rVV10's forces at the k-point (¼, ¼, ¼). Values in r²SCAN, PBEsol and LDA are each relaxed again in that functional, on its own lattice, and HSE06's are single points on the r²SCAN+rVV10 structures. Energies, gaps and charges are taken on four k-points that include Γ, after a search for lower electronic states, which also tries spin in the main method, and in the others if the gap is narrow. A gap is between the last filled and the first empty level there, a defect's included. The smooth cutoff is centred at 570 eV, or 510 eV in HSE06. The cell's size and c/a are free, and it keeps its hexagonal or cubic shape. The cations are in one fixed quasi-random arrangement. The 4f shell of Er is held in the core. Coordinations are Hoppe's effective ones, with their weighted bond lengths. The layered structure is the wurtzite's own cell, relaxed with each column's mean buckling held at zero, so it needn't be a minimum. Rock salt and zinc blende have a quasi-random arrangement of their own. Two cells' levels are lined up by the mean electrostatic potential at their N atoms. There is no vibrational, surface or interface energy.", "known_errors": ["The checks against measurements give mean differences, for r²SCAN+rVV10 unless another method is named. Our marks were set beforehand. A value's is in brackets, and changes between compositions or stresses have to be within 50% of their size, with 80% going the right way.", "The lattice constant a, against AlScN and GaScN films: 0.8% off on 13 values (mark 1%); the changes are 31% off; 9 of 9 go the right way. This met our marks.", "The ratio c/a, against AlScN, AlBN, GaScN and ZnMgO films: 0.9% off on 20 values (mark 1.5%); the changes are 33% off; 12 of 12 go the right way. This met our marks.", "The HSE06 gap, against AlScN, AlBN, AlYN and ZnMgO films: 12% off on 13 values (mark 10%); the changes are 39% off; 7 of 8 go the right way. This missed our marks.", "The dopant's share past which rock salt is lower than wurtzite, against where it first appears in films: 33% off on 4 values (mark 25%). This missed our marks. It's 49% against 35 to 40% in AlScN, 37% against 58% in ZnMgO, and 19% against 30% in AlCrN.", "Other dopants weren't checked, nor the effects of vacancies or strain.", "VASP's r²SCAN+rVV10 differs by 1% on 7 energies (of 339 meV per formula unit on average).", "In undoped crystals, on 33 energies (of 350 meV per formula unit on average), the differences from the RPA are 3% for r²SCAN+rVV10, 5% for r²SCAN, 9% for PBEsol, 6% for LDA and 4% for HSE06.", "A doped cell's stress-free phases are searched twice, the second time harder. So a lower form may remain.", "Another quasi-random arrangement of the dopants changed 36 energies between phases by 5% on average, and 27 meV per formula unit at most."], "energy_over_the_wurtzite_phase_meV_per_formula_unit": {"layered hexagonal (held flat)": {"r²SCAN+rVV10": 358.6, "r²SCAN": 365.8, "PBEsol": 333.5, "LDA": 345.0, "HSE06": 363.4, "methods_agree_on_the_sign": "yes"}, "rock salt": {"r²SCAN+rVV10": 636.0, "r²SCAN": 677.2, "PBEsol": 598.7, "LDA": 610.0, "HSE06": 692.2, "methods_agree_on_the_sign": "yes"}, "zinc blende": {"r²SCAN+rVV10": 44.3, "r²SCAN": 44.3, "PBEsol": 39.5, "LDA": 39.3, "HSE06": 49.9, "methods_agree_on_the_sign": "yes"}}, "lowest_of_these": {"r²SCAN+rVV10": "wurtzite", "r²SCAN": "wurtzite", "PBEsol": "wurtzite", "LDA": "wurtzite", "HSE06": "wurtzite"}, "changes": {"from": "GaN, stress-free", "the layered hexagonal (held flat) phase's energy over the wurtzite phase's, in meV per formula unit": {"r²SCAN+rVV10": -131.6, "r²SCAN": -129.6, "PBEsol": -134.6, "LDA": -142.0, "HSE06": -126.3, "methods_agree_on_the_sign": "yes"}, "the rock salt phase's energy over the wurtzite phase's, in meV per formula unit": {"r²SCAN+rVV10": -255.3, "r²SCAN": -269.9, "PBEsol": -261.8, "LDA": -270.6, "HSE06": -262.9, "methods_agree_on_the_sign": "yes"}, "the zinc blende phase's energy over the wurtzite phase's, in meV per formula unit": {"r²SCAN+rVV10": 30.6, "r²SCAN": 30.3, "PBEsol": 27.9, "LDA": 28.5, "HSE06": 31.0, "methods_agree_on_the_sign": "yes"}, "the wurtzite phase's gap, in eV": {"r²SCAN+rVV10": -0.01, "r²SCAN": -0.01, "PBEsol": 0.02, "LDA": 0.0, "HSE06": -0.07, "methods_agree_on_the_sign": "too close to tell"}, "the wurtzite phase's last filled and first empty levels, in eV": {"HSE06": [-0.38, -0.45]}}, "phases": {"wurtzite": {"search": "PET-MAD relaxed 51 starts, of which 51 kept this phase, and r²SCAN+rVV10 refined 2.", "r²SCAN+rVV10": {"a_A": 3.278, "c_A": 5.24, "c_over_a": 1.599, "mean_u": 0.3817, "least_and_most_buckling_of_a_column_A": [0.34, 0.71], "volume_per_cation_site_A3": 24.38, "by_element": {"Ga": {"coordination": 4.0, "bond_A": 1.958, "bader_charge_e": 1.64}, "Er": {"coordination": 4.0, "bond_A": 2.195, "bader_charge_e": 1.93}, "N": {"coordination": 3.8, "bond_A": 1.977, "bader_charge_e": -1.69}}}, "r²SCAN": {"a_A": 3.285, "c_A": 5.254}, "PBEsol": {"a_A": 3.281, "c_A": 5.247}, "LDA": {"a_A": 3.25, "c_A": 5.2}, "gap_eV": {"r²SCAN+rVV10": 2.36, "r²SCAN": 2.35, "PBEsol": 1.91, "LDA": 2.13, "HSE06": 3.19}}, "layered hexagonal (held flat)": {"r²SCAN+rVV10": {"a_A": 3.414, "c_A": 4.723, "c_over_a": 1.383, "mean_u": 0.5, "least_and_most_buckling_of_a_column_A": [0.0, 0.0], "volume_per_cation_site_A3": 23.84, "by_element": {"Ga": {"coordination": 3.6, "bond_A": 1.964, "bader_charge_e": 1.67}, "Er": {"coordination": 4.7, "bond_A": 2.225, "bader_charge_e": 1.93}, "N": {"coordination": 3.5, "bond_A": 1.989, "bader_charge_e": -1.71}}}, "r²SCAN": {"a_A": 3.416, "c_A": 4.766}, "PBEsol": {"a_A": 3.422, "c_A": 4.715}, "LDA": {"a_A": 3.392, "c_A": 4.663}, "gap_eV": {"r²SCAN+rVV10": 1.57, "r²SCAN": 1.56, "PBEsol": 1.14, "LDA": 1.36, "HSE06": 2.35}, "last_filled_and_first_empty_levels'_shifts_from_the_wurtzite_phase_eV": {"HSE06": [0.72, -0.12]}}, "rock salt": {"search": "PET-MAD relaxed 67 starts, of which 55 kept this phase, and r²SCAN+rVV10 refined 8.", "r²SCAN+rVV10": {"a_A": 4.404, "volume_per_cation_site_A3": 21.36, "by_element": {"Ga": {"coordination": 4.6, "bond_A": 2.05, "bader_charge_e": 1.67}, "Er": {"coordination": 5.7, "bond_A": 2.338, "bader_charge_e": 1.98}, "N": {"coordination": 4.5, "bond_A": 2.077, "bader_charge_e": -1.72}}}, "r²SCAN": {"a_A": 4.433}, "PBEsol": {"a_A": 4.404}, "LDA": {"a_A": 4.362}, "gap_eV": {"r²SCAN+rVV10": 1.86, "r²SCAN": 1.74, "PBEsol": 1.44, "LDA": 1.65, "HSE06": 2.59}, "last_filled_and_first_empty_levels'_shifts_from_the_wurtzite_phase_eV": {"HSE06": [0.56, -0.05]}}, "zinc blende": {"search": "PET-MAD relaxed 51 starts, of which 51 kept this phase, and r²SCAN+rVV10 refined 2.", "r²SCAN+rVV10": {"a_A": 4.605, "volume_per_cation_site_A3": 24.41, "by_element": {"Ga": {"coordination": 4.0, "bond_A": 1.959, "bader_charge_e": 1.63}, "Er": {"coordination": 4.0, "bond_A": 2.188, "bader_charge_e": 1.9}, "N": {"coordination": 3.8, "bond_A": 1.979, "bader_charge_e": -1.67}}}, "r²SCAN": {"a_A": 4.616}, "PBEsol": {"a_A": 4.61}, "LDA": {"a_A": 4.567}, "gap_eV": {"r²SCAN+rVV10": 2.28, "r²SCAN": 2.27, "PBEsol": 1.82, "LDA": 2.03, "HSE06": 3.12}, "last_filled_and_first_empty_levels'_shifts_from_the_wurtzite_phase_eV": {"HSE06": [-0.07, -0.14]}}}, "r²SCAN+rVV10_structure_of_the_wurtzite_phase": {"cell_A": [[9.833, 0.0, 0.0], [0.0, 11.354, 0.0], [0.0, 0.0, 10.481]], "fractional_positions": {"Ga": "0.0019 0.0008 0.9999; 0.1631 0.2471 0.9984; 0.9980 0.1627 0.2493; 0.1611 0.4084 0.2478; 0.9935 0.0001 0.5004; 0.1570 0.2501 0.4997; 0.9974 0.1667 0.7496; 0.1629 0.4107 0.7525; 0.0076 0.5037 0.9967; 0.1575 0.7555 0.0023; 0.0029 0.6739 0.2506; 0.1577 0.9241 0.2481; 0.9946 0.4996 0.5063; 0.1562 0.7559 0.5004; 0.9968 0.6677 0.7490; 0.1580 0.9211 0.7531; 0.3282 0.9994 0.0023; 0.4989 0.2512 0.0047; 0.3293 0.1732 0.2460; 0.5071 0.4025 0.2517; 0.5058 0.2441 0.4957; 0.3292 0.1597 0.7527; 0.3299 0.4901 0.0140; 0.4986 0.7523 0.9987; 0.5038 0.9258 0.2528; 0.5080 0.7534 0.5070; 0.4991 0.9192 0.7494; 0.8341 0.2514 0.9955; 0.6703 0.1609 0.2543; 0.6747 0.9974 0.5026; 0.8338 0.2497 0.5049; 0.6690 0.1645 0.7450; 0.8400 0.4189 0.7542; 0.6644 0.4996 0.9992; 0.8430 0.7498 0.9975; 0.8391 0.9196 0.2534; 0.6761 0.5002 0.5100; 0.8352 0.7494 0.5055; 0.6755 0.6722 0.7528; 0.8407 0.9148 0.7478", "Er": "0.3317 0.0036 0.4913; 0.5050 0.4043 0.7484; 0.3271 0.6721 0.2339; 0.3292 0.4935 0.4811; 0.3275 0.6710 0.7553; 0.6680 0.0016 0.9927; 0.8426 0.4133 0.2467; 0.6694 0.6731 0.2487", "N": "0.9976 0.0042 0.1867; 0.1592 0.2463 0.1850; 0.9952 0.1636 0.4388; 0.1364 0.4063 0.4315; 0.9978 0.0049 0.6876; 0.1639 0.2458 0.6897; 0.9982 0.1656 0.9366; 0.1669 0.4121 0.9410; 0.0229 0.5150 0.1804; 0.1475 0.7683 0.1842; 0.9971 0.6635 0.4397; 0.1451 0.9139 0.4323; 0.0033 0.5005 0.6943; 0.1454 0.7625 0.6858; 0.0033 0.6654 0.9349; 0.1647 0.9190 0.9410; 0.3306 0.0051 0.1964; 0.5040 0.2396 0.1908; 0.3294 0.1910 0.4302; 0.5263 0.4065 0.4417; 0.3271 0.9956 0.7007; 0.4971 0.2213 0.6787; 0.3325 0.1666 0.9422; 0.4950 0.4168 0.9562; 0.3353 0.4754 0.2059; 0.5013 0.7742 0.1790; 0.3325 0.6869 0.4517; 0.5199 0.9120 0.4383; 0.3200 0.4903 0.6888; 0.5169 0.7580 0.6921; 0.3277 0.6608 0.9733; 0.4808 0.9104 0.9335; 0.6717 0.9996 0.2020; 0.8326 0.2314 0.1810; 0.6726 0.1622 0.4422; 0.8339 0.4151 0.4564; 0.6722 0.9979 0.6958; 0.8334 0.2522 0.6922; 0.6644 0.1876 0.9291; 0.8379 0.4199 0.9455; 0.6543 0.4924 0.1821; 0.8509 0.7612 0.1824; 0.6697 0.6643 0.4577; 0.8348 0.9131 0.4422; 0.6843 0.5093 0.6962; 0.8371 0.7519 0.6912; 0.6688 0.6688 0.9443; 0.8524 0.9088 0.9320"}}, "run_times": ["one phase's search with PET-MAD, and its r²SCAN+rVV10 relaxations in our DFT code, 3 runs (96 atoms): 163 to 585 s each on 4 vCPUs (AMD EPYC).", "one phase's search with PET-MAD, and its r²SCAN+rVV10 relaxations in our DFT code, 3 runs (96 atoms): 155 to 507 s each on 8 vCPUs (AMD EPYC).", "one route's r²SCAN+rVV10 relaxations and elastic bands in our DFT code, with starts and steps from PET-MAD (96 atoms): 876 s on 4 vCPUs (AMD EPYC).", "r²SCAN+rVV10 single points in our DFT code, with a search for lower electronic states and Bader charges (96 atoms): 661 s on 8 vCPUs (AMD EPYC).", "the phases, bands and saddle relaxed again in r²SCAN, in our DFT code, with steps from PET-MAD (96 atoms): 944 s on 4 vCPUs (AMD EPYC).", "r²SCAN single points in our DFT code, with a search for lower electronic states (96 atoms): 248 s on 8 vCPUs (AMD EPYC).", "the phases, bands and saddle relaxed again in PBEsol, in our DFT code, with steps from PET-MAD (96 atoms): 517 s on 4 vCPUs (AMD EPYC).", "PBEsol single points in our DFT code, with a search for lower electronic states (96 atoms): 183 s on 8 vCPUs (AMD EPYC).", "the phases, bands and saddle relaxed again in LDA, in our DFT code, with steps from PET-MAD (96 atoms): 717 s on 4 vCPUs (AMD EPYC).", "LDA single points in our DFT code, with a search for lower electronic states (96 atoms): 171 s on 8 vCPUs (AMD EPYC).", "HSE06 single points in our DFT code, with a search for lower electronic states (96 atoms): 49 s on one H200."]}